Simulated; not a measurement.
{"formula": "CaO", "space_group": "Fm-3m", "property": "the optical frequencies, with the atoms that move in each", "method": {"name": "lattice dynamics at Γ, starting from the crystal as relaxed in RPBE", "program": "our DFT code", "run_in": "RPBE", "as_run": ["Our DFT code calculated the vibrations at Γ by perturbation theory in RPBE, for the relaxed crystal."], "in_general": "The harmonic frequencies at the zone centre of the primitive cell are calculated in the ground state's own method and magnetic order, for a metal or an insulator. They leave out the longitudinal shift, anharmonicity and the rest of the zone, so they can't show that a crystal is stable. Against 15 or more crystals' measurements, r²SCAN's and HSE06's highest frequency was typically 2 or 3% off, more if soft. Our DFT code gives the force constants, or VASP the forces on displaced atoms, from which our own scripts take them. The scripts impose the crystal's symmetry and the acoustic sum rule, and find the modes."}, "notes": ["Our DFT code calculated the vibrations at Γ by perturbation theory in RPBE, for the relaxed crystal."], "values": {"lowest_optical_vibration_at_Γ_in_cm⁻¹": 235, "highest_vibration_at_Γ_without_the_longitudinal_shift_in_cm⁻¹": 235}, "structure": {"cell": {"a": 4.889}, "sites": [["Ca", "4a", 0, 0, 0], ["O", "4b", 0.5, 0.5, 0.5]], "relaxed_in": "RPBE", "starting_structure": "a measured one from the Crystallography Open Database"}, "notes_on_the_results": {"notes": ["Optical vibrations at Γ in cm⁻¹: 235 (×3). Its kinetic energy is 71% O and 29% Ca. In a polar crystal these are the transverse frequencies.", "Each element's frequency in cm⁻¹, if one of its atoms moved in every primitive cell, all in step, with the other atoms held, as a root mean square over sites and directions: Ca 126 and O 199. That leaves out the forces between an atom and its own copies, the nearest 3.5 Å away, so an atom that moved alone could be far faster. The root mean square of all the frequencies at Γ, with the three acoustic ones as zero, is 166 cm⁻¹."]}, "run_times": {"this_calculation": ["Our DFT code, RPBE DFPT Γ-point phonons with their ground state (2 atoms, 7×7×7 k-mesh): 2 s on 4 vCPUs (Intel Xeon)."]}}